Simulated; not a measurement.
{"formula": "Cs2CoSe2", "space_group": "Ibam", "property": "refractive index and optical absorption", "method": {"name": "r²SCAN+rVV10 by independent particles, moved to HSE06's gap, without excitons, local fields, phonons or spin–orbit coupling", "program": "dft", "known_error": "We have no test on magnets, and in our tests on 54 other crystals with direct gaps over 1.2 eV, it missed the refractive index measured below the gap by 3% on average."}, "notes": ["HSE06 can open a false gap in a magnetic chalcogenide, pnictide or intermetallic compound of V, Cr, Fe, Co or Ni that is really a metal, or make a real gap far too wide: in one of our tests three times the measured one.", "The onsets share the error of HSE06's gap. In our tests on 44 magnetic insulators of 3d metals, HSE06 missed the measured gap, mostly an edge of absorption, by 0.7 eV on average, and was usually too wide.", "The remaining notes are on the crystal's structure and ground state.", "Without a U, the gap in r²SCAN+rVV10 of a compound with moments on an open d shell can be several times too narrow.", "r²SCAN+rVV10 can choose the wrong magnetic order, or give one to a crystal that really has none."], "caution": "Some of these results are doubtful; see the notes after them.", "values": {"refractive_index_at_long_wavelengths": 2.02, "electronic_permittivity": 4.06, "refractive_index_at_589_nm": 2.1, "refractive_index_at_589_nm_by_polarisation": {"along a": 2.03, "along b": 2.03, "along c": 2.23}, "birefringence_at_long_wavelengths": 0.15, "birefringence_at_589_nm": 0.199, "abbe_number": 15, "onset_of_direct_absorption_at_1_per_μm_eV": 3.27, "onset_above_band_gap_eV": 0.08, "onset_of_direct_absorption_at_10_per_μm_eV": 3.3, "direct_absorption_at_589_nm_per_μm": 0, "efficiency_of_an_ideal_solar_cell_0.5_μm_thick_by_direct_absorption_percent": 2.4}, "structure": {"cell": {"a": 7.385, "b": 14.222, "c": 6.523}, "sites": [["Cs", "8j", 0.1642, 0.3513, 0], ["Co", "4a", 0, 0, 0.25], ["Se", "8j", 0.1698, 0.0936, 0]], "relaxed_in": "r²SCAN+rVV10", "starting_structure": "a calculated one from the Materials Project"}, "ground_state": {"method": "r²SCAN+rVV10", "program": "dft", "energy_above_hull_meV_per_atom": 0, "magnetic_order": "antiferromagnetic"}, "notes_on_the_results": {"notes": ["Every transition is moved up by 1.74 eV, which makes the least direct gap 3.27 eV, as in HSE06. The band gap in HSE06 is 3.19 eV, and without phonons nothing is absorbed between the two.", "The transition across r²SCAN+rVV10's least direct gap is weak: its Kane energy 2|p|²/m is 0.15 eV, as a mean over polarisations (0.00 along a, 0.00 along b and 0.45 along c). That is summed over the 2 transitions within about 0.03 eV of the lowest. The first transition at that point whose mean Kane energy is 1 eV or more lies 1.98 eV higher. But absorption is strong just above that gap, so the transition across the least direct gap doesn't describe the edge.", "Some polarisation reaches 1 per μm at 3.27 eV, and at 3.49 eV all of them do, a spread of 0.23 eV. By axis, it is first reached at 3.49 eV along a, 3.45 eV along b and 3.27 eV along c.", "Up to 10 eV, the mean ε₂, smoothed, has peaks of 2.6 at 4.0 eV, 4.4 at 5.3 eV, 3.6 at 6.3 eV and 5.4 at 7.5 eV.", "Sunlight (AM1.5G) offers 1.1 mA/cm² above the band gap of 3.19 eV, of which a film 500 nm thick on a mirror, with no reflection at its front, absorbs 0.9 by direct transitions. With only the radiative loss of a perfect absorber with that gap, a film's efficiency would be 2.4%. That is as uncertain as the absorption near the edge.", "The shift exceeds the gap that it corrects, so the strength of the absorption near the edge is uncertain. Where that absorption is strong, the index is uncertain too, even at long wavelengths. In a magnet one shift for all transitions is crude, and those within an ion's own shell, which colour many such crystals, are missing."]}, "run_times": {"this_property": ["HSE06 single point with band energies (20 atoms, 18 k-points, bands at 8 k-points, spin-polarised): 82 s on 32 vCPUs (AMD EPYC).", "r²SCAN+rVV10 single point with independent-particle optics, 2 runs (20 atoms, 60 k-points, spin-polarised): 46 s (1 k-point for the optics, 60 empty bands) and 22 min (137 empty bands) on 16 vCPUs (AMD EPYC).", "Together these used 6.7 vCPU-hours."]}}